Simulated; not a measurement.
{"formula": "MgInSn2", "space_group": "P4/mmm", "property": "relaxed structure and formation energy", "method": {"name": "r²SCAN", "program": "dft", "known_error": "On alloys and other crystals with few anions or none in our tests, it missed measured formation enthalpies by 0.05 eV per atom and volumes by 1.5% on average. Its competing phases and elements may have used any of our builds. Put on one zero, their energies agreed within 0.13 meV per atom in nine of ten, but about one magnetic run in fifty ended in another state."}, "notes": ["The values with spin–orbit coupling rest on a further run, with no atom moved. All the others leave it out.", "The hull is built from a list of measured and predicted phases of these elements, in the same method. Most of those were relaxed by a learned potential and then loosely by DFT, which in a few left the potential's cell as it was.", "The states at the Fermi level are averaged over about 0.1 eV.", "The formation energy is relative to hcp Mg, tetragonal In and grey Sn.", "r²SCAN puts grey tin, the reference for Sn, about 0.1 eV per atom too far below white tin, the metal (against the real difference in Mehl et al., arXiv:2010.07168). So a metal's formation energy can be about 0.1 eV too high for each Sn atom, as our fit to measured intermetallics also finds, with a wide scatter. That changes its energy above the hull only where elemental Sn is a competing phase."], "caution": "Some of these results are doubtful; see the notes after them.", "structure": {"cell": {"a": 3.345, "c": 9.069}, "sites": [["Mg", "1a", 0, 0, 0], ["In", "1b", 0, 0, 0.5], ["Sn", "2h", 0.5, 0.5, 0.2281]], "relaxed_in": "r²SCAN", "before_relaxation": {"source": "a calculated one from the Alexandria database", "space_group": "Cmmm", "cell": {"a": 4.711, "b": 4.946, "c": 8.842}, "sites": [["Mg", "2a", 0, 0, 0], ["In", "2d", 0, 0, 0.5], ["Sn", "4l", 0, 0.5, 0.2293]]}}, "values": {"formation_energy_eV_per_atom": 0.016, "energy_above_hull_meV_per_atom": 114, "cohesive_energy_eV_per_atom": 2.64, "band_gap_eV": 0.0, "states_at_fermi_level_per_eV_per_atom": 0.39, "unenhanced_sommerfeld_coefficient_mJ_per_K2_per_mol_of_atoms": 0.93, "density_g_per_cm3": 6.16, "volume_Å3_per_atom": 25.37, "magnetic_order": "none", "formation_energy_with_spin_orbit_eV_per_atom": 0.019, "band_gap_with_spin_orbit_eV": 0.0, "states_at_fermi_level_with_spin_orbit_per_eV_per_atom": 0.4, "dimensions_of_bonding": 3, "is_polar": false, "nearest_neighbours_Å": {"Mg–Sn": 3.14, "In–In": 3.35}, "neighbours": {"Mg": "8 Sn at 3.14 Å and 4 Mg at 3.35 Å", "In": "4 In at 3.35 Å and 8 Sn at 3.42 Å [cuboctahedron]", "Sn": "4 Mg at 3.14 Å, 4 Sn at 3.35 Å and 4 In at 3.42 Å [cuboctahedron]"}, "lowest_mixture_of_other_formulas": [{"formula": "Mg2Sn", "space_group": "Fm-3m", "share_of_atoms": 0.375, "formation_energy_eV_per_atom": -0.26, "structure_is_from": "the Materials Project"}, {"formula": "Sn", "share_of_atoms": 0.375}, {"formula": "In", "share_of_atoms": 0.25}], "energy_above_that_mixture_meV_per_atom": 114}, "notes_on_the_results": {"notes": ["DFT reaches this structure both by itself and after a learned potential has taken the relaxation's first steps. No distortion of lower symmetry was looked for, except any that an order of spins or orbitals brings, so the crystal may be unstable against one.", "The crystal's relaxation began in space group Cmmm with 4 atoms in the primitive cell, and ended within 0.03 Å of the higher symmetry of space group P4/mmm.", "Another structure of this formula, one from Alexandria in space group Cmmm, lies 4 meV per atom above the crystal, which counts as a tie, and has nearly the same volume.", "No moments survive from a start with parallel spins."]}, "run_times": {"relaxation_and_ground_state": ["The learned potential PET-MAD, first guess at the structure, which DFT may not use (4 atoms): 12 s on 4 vCPUs (Intel Xeon).", "r²SCAN single point, 6 runs (4 atoms): from 6 s (324 k-points, light settings) to 11 s (324 k-points, spin-polarised, light settings) on 4 vCPUs (AMD EPYC), summing to 50 s.", "r²SCAN relaxation, 6 runs (4 atoms): from 10 s (384 k-points, 2 steps) to 21 s (384 k-points, 6 steps) on 4 vCPUs (AMD EPYC), summing to 86 s.", "r²SCAN relaxation, 2 runs (4 atoms, 2,000 k-points, 8 steps): 21 to 24 s each on 16 vCPUs (AMD EPYC).", "r²SCAN single point with band energies (4 atoms, 432 k-points, bands at 349 k-points): 15 s on 4 vCPUs (AMD EPYC).", "r²SCAN single point with density of states (4 atoms, 1,600 k-points): 23 s on 4 vCPUs (AMD EPYC).", "r²SCAN+SOC single point with density of states (4 atoms, 1,600 k-points): 21 s on 16 vCPUs (AMD EPYC).", "Together these used 30 vCPU-minutes."]}}